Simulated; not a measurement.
{"formula": "Ba3N2", "space_group": "P-3m1", "property": "orbital make-up of the electronic states", "method": {"name": "r²SCAN+rVV10, with Löwdin's projections of the states", "program": "our DFT code", "known_error": "In our tests on 61 crystals, our DFT code and VASP agreed within 0.05 eV on a centre and 1 point on a share nine times in ten, but another choice of orbitals often changes a share by 10 to 60% of itself, and typically moves a centre by 0.1 eV, or by 0.3 for an early metal's d and 0.7 for a metal's p."}, "notes": ["Our DFT code projects the states on free atoms' orbitals, made orthogonal by Löwdin's method, and our own script averages over energy, so counts and shares are approximate.", "A shell's centre is the mean energy of the middle 80% of its filled states, over all its element's atoms, and its marks are the means around their 10% and 90% points. Its count includes its share of the bonds, so a formally empty shell has one too.", "What a shell has below the lowest energy that is counted, as in the 2s bands of N, O and F, is left out, so its count can be short.", "Energies are from the Fermi level, and states are counted down to −12 eV, or −17 for Ba 5p. A shell may have gaps between its marks, so its centre is a mean and needn't be a level. Weight in a distant band can pull a mark far out, and the centre too.", "Densities of states are of both spins, and are converged to about 5%, except beside narrow peaks and in dips. Those at the Fermi level are averaged over about 0.1 eV, so beside a steep edge they take in its tail.", "The rest of the states lies in shells that aren't named, such as most elements' outer s, or in no orbital, as between the atoms. Most metals' empty p shells aren't projected on, so their neighbours' counts and shares take in part of that weight.", "The empty d shell of Ba is projected on for the shares, and not for the counts.", "The d shell of Ba is wide enough to take in part of the neighbours' states, so its weight at the Fermi level can be too high.", "These states are calculated without spin–orbit coupling, which would split Ba 5p."], "caution": "The crystal's structure or ground state is in some doubt; see the notes after the results.", "structure": {"cell": {"a": 3.957, "c": 10.665}, "sites": [["Ba", "1a", 0, 0, 0], ["Ba", "2d", "1/3", "2/3", 0.2902], ["N", "2d", "1/3", "2/3", 0.8264]], "relaxed_in": "r²SCAN+rVV10", "starting_structure": "a calculated one from the Alexandria database"}, "values": {"filled_shells": {"Ba 5p": {"electrons_per_atom": 5.9, "centre_eV": -12.45, "lower_mark_eV": -13.9, "upper_mark_eV": -11.1}, "N 2p": {"electrons_per_atom": 4.6, "centre_eV": -0.79, "lower_mark_eV": -1.4, "upper_mark_eV": -0.3}}, "states_at_the_fermi_level_per_eV_per_atom": 0.53, "mean_states_per_eV_per_atom_in_ranges_from_the_fermi_level": {"−1.5 to 0 eV": 1.49, "−0.3 to 0 eV": 0.86, "0 to 0.3 eV": 0.24, "0 to 1.5 eV": 0.24}, "shares_at_the_fermi_level_percent": {"N 2p": 65, "Ba 5d": 17, "the rest": 18}, "states_at_the_fermi_level_per_eV_per_atom_of_its_element": {"Ba 5d": 0.15, "N 2p": 0.86}}, "ground_state": {"method": "r²SCAN+rVV10", "program": "our DFT code", "energy_above_hull_meV_per_atom": 84, "magnetic_order": "ferromagnetic", "kind_of_order_is_decided_in_this_method": false}, "notes_on_the_results": {"notes": ["Within 1.5 eV of the Fermi level the density of states, per eV and atom and averaged over about 0.1 eV, is highest (2.56) at −0.80 eV. It stays above half of that from −1.13 to −0.33 eV. Within 1.5 eV of the Fermi level it is lowest (0.15) at +0.25 eV.", "The remaining notes are on the crystal's structure and ground state.", "The magnetic order is undecided, since the lowest states are too close to rank with confidence. DFT often gives a metal weak moments that the real one lacks, so this one's may not be real."]}, "run_times": {"this_property": ["Our DFT code, r²SCAN+rVV10 single point with density of states, 2 runs (5 atoms, 400 k-points, 2,527-point k-mesh for the density of states, spin-polarised): 23 to 26 s each on 16 vCPUs (AMD EPYC).", "Of these, the runs added for the analysis of the shells (methods run: r²SCAN+rVV10) used 6.9 vCPU-minutes.", "Of these, the runs added for the analysis of the Fermi level (methods run: r²SCAN+rVV10) used 6.1 vCPU-minutes.", "A calculation may also rest on runs that weren't added for it."]}}